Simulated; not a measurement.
{"formula": "C12H14CuN4O4", "space_group": "P2_1", "property": "orbital make-up of the electronic states", "method": {"name": "r²SCAN+rVV10, with Löwdin's projections of the states", "program": "our DFT code", "known_error": "In our tests on 61 crystals, our DFT code and VASP agreed within 0.05 eV on a centre and 1 point on a share nine times in ten, but another choice of orbitals often changes a share by 10 to 60% of itself, and typically moves a centre by 0.1 eV, or by 0.3 for an early metal's d and 0.7 for a metal's p."}, "notes": ["Our DFT code projects the states on free atoms' orbitals, made orthogonal by Löwdin's method, and our own script averages over energy, so counts and shares are approximate.", "A shell's centre is the mean energy of the middle 80% of its filled states, over all its element's atoms, and its marks are the means around their 10% and 90% points. Its count includes its share of the bonds, so a formally empty shell has one too.", "Energies are from the valence-band top, and states are counted down to −12 eV. A shell may have gaps between its marks, so its centre is a mean and needn't be a level. Weight in a distant band can pull a mark far out, and the centre too.", "The shares of the highest filled and the lowest empty state are means over any states that are degenerate with them. Those within 0.3 eV can differ, since a flatter band nearby can outweigh that state.", "The rest of the states lies in shells that aren't named, such as most elements' outer s, or in no orbital, as between the atoms. Most metals' empty p shells aren't projected on, so their neighbours' counts and shares take in part of that weight.", "The remaining notes are on the crystal's structure and ground state.", "r²SCAN binds monovalent Cu in oxides too weakly against divalent Cu and the metal, by about 0.1 eV for each Cu atom in our test against measurement. So it makes Cu₂O unstable against CuO and Cu, though the real one is stable.", "Without a U, the gap in r²SCAN+rVV10 of a compound with moments on an open d shell can be several times too narrow.", "r²SCAN+rVV10 can choose the wrong magnetic order, or give one to a crystal that really has none."], "caution": "Some of these results are doubtful; see the notes after them.", "structure": {"cell": {"a": 7.416, "b": 9.411, "c": 9.482, "beta": 89.95}, "sites": [["Cu", "2a", 0.2348, 0.0023, 0.2477], ["C", "2a", 0.0009, 0.1918, 0.7074], ["C", "2a", 0.098, 0.6798, 0.7937], ["C", "2a", 0.0882, 0.497, 0.9336], ["C", "2a", 0.1801, 0.0732, 0.5188], ["C", "2a", 0.191, 0.158, 0.656], ["C", "2a", 0.2442, 0.5671, 0.9617], ["C", "2a", 0.2708, 0.4046, 0.5657], ["C", "2a", 0.329, 0.9117, 0.9799], ["C", "2a", 0.3902, 0.7913, 0.8795], ["C", "2a", 0.414, 0.4927, 0.5878], ["C", "2a", 0.4534, 0.841, 0.7361], ["C", "2a", 0.4615, 0.3035, 0.7122], ["O", "2a", 0.1276, 0.9485, 0.5275], ["O", "2a", 0.2595, 0.8654, 0.0942], ["O", "2a", 0.223, 0.1368, 0.4045], ["O", "2a", 0.3567, 0.0376, 0.95], ["N", "2a", 0.0026, 0.0679, 0.1716], ["N", "2a", 0.2497, 0.6817, 0.8726], ["N", "2a", 0.3033, 0.2851, 0.6448], ["N", "2a", 0.4675, 0.929, 0.3198], ["H", "2a", 0.005, 0.2371, 0.8128], ["H", "2a", 0.067, 0.7568, 0.7127], ["H", "2a", 0.067, 0.7656, 0.364], ["H", "2a", 0.0762, 0.5932, 0.2875], ["H", "2a", 0.0356, 0.4017, 0.9806], ["H", "2a", 0.1497, 0.4161, 0.5041], ["H", "2a", 0.2572, 0.0907, 0.734], ["H", "2a", 0.3416, 0.8697, 0.6674], ["H", "2a", 0.3524, 0.5475, 0.0347], ["H", "2a", 0.4391, 0.5965, 0.5443], ["H", "2a", 0.5344, 0.7598, 0.6847], ["H", "2a", 0.5023, 0.7397, 0.9348], ["H", "2a", 0.4826, 0.7265, 0.2161], ["H", "2a", 0.4615, 0.4345, 0.2507]], "relaxed_in": "r²SCAN+rVV10", "starting_structure": "a measured one from the Crystallography Open Database"}, "values": {"filled_shells": {"Cu 3d": {"electrons_per_atom": 9.3, "centre_eV": -2.26, "lower_mark_eV": -4.5, "upper_mark_eV": -1.1}, "C 2p": {"electrons_per_atom": 2.6, "centre_eV": -5.48, "lower_mark_eV": -9.8, "upper_mark_eV": -1.3}, "O 2p": {"electrons_per_atom": 4.7, "centre_eV": -3.73, "lower_mark_eV": -7.5, "upper_mark_eV": -1.0}, "N 2p": {"electrons_per_atom": 3.4, "centre_eV": -5.57, "lower_mark_eV": -10.4, "upper_mark_eV": -1.9}, "H 1s": {"electrons_per_atom": 0.7, "centre_eV": -6.09, "lower_mark_eV": -10.4, "upper_mark_eV": -3.7}}, "shares_within_0.3_eV_of_the_valence_band_top_percent": {"O 2p": 32, "Cu 3d": 31, "N 2p": 16, "C 2p": 10, "H 1s": 1, "the rest": 9}, "shares_within_0.3_eV_of_the_conduction_band_bottom_percent": {"Cu 3d": 58, "O 2p": 18, "N 2p": 11, "C 2p": 3, "H 1s": 1, "the rest": 9}, "shares_of_the_highest_filled_state_percent": {"O 2p": 32, "Cu 3d": 30, "N 2p": 16, "C 2p": 11, "H 1s": 1, "the rest": 9}, "shares_of_the_lowest_empty_state_percent": {"Cu 3d": 58, "O 2p": 18, "N 2p": 11, "C 2p": 4, "H 1s": 1, "the rest": 9}, "other_spins_edge_below_the_valence_band_top_eV": 0.59, "other_spins_edge_above_the_conduction_band_bottom_eV": 2.27, "top_and_bottom_have_opposite_spins": true}, "ground_state": {"method": "r²SCAN+rVV10", "program": "our DFT code", "energy_above_hull_meV_per_atom": 204, "magnetic_order": "ferromagnetic", "kind_of_order_is_decided_in_this_method": false}, "notes_on_the_results": {"notes": ["What a shell has below the lowest energy that is counted, as in the 2s bands of N, O and F, is left out, so its count can be short. That limit may run through a band here, so the marks and centres of N 2p and H 1s may depend on it.", "The remaining notes are on the crystal's structure and ground state.", "Its volume ends 7% smaller and its cell's b ends 6% shorter than in the measured structure from which it began. The calculation leaves out thermal and zero-point expansion.", "The magnetic order is undecided, since the lowest states are too close to rank with confidence. The spins lie 7.4 Å or more apart and hardly couple, so they would be paramagnetic at all but the lowest temperatures."]}, "run_times": {"this_property": ["Our DFT code, r²SCAN+rVV10 single point with density of states (70 atoms, 36 k-points, 288-point k-mesh for the density of states, spin-polarised): 12 min on 16 vCPUs (AMD EPYC)."]}}